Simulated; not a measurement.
{"formula": "GeAsP", "space_group": "C2", "property": "electronic permittivity and Born charges", "method": {"name": "HSE06 perturbation theory, with the ions held, on the structure from r²SCAN+rVV10", "program": "dft", "known_error": "In our tests of HSE06 on 19 crystals without moments, the electronic permittivity was typically 2% from the measured one, and at worst 35% too low."}, "notes": ["The indices and the reflectance, at normal incidence, hold well below the gap and above the vibrations, and the polarisability is by Clausius and Mossotti's relation. A single permittivity is a mean over directions, and the single index and the reflectance follow from the mean electronic permittivity. The principal indices are listed lowest first, and the birefringence is their spread.", "Tensors have x along a and y in the plane of a and b, and a Born tensor is that of the atom at its site's listed position, with a row for each direction of the field.", "The structure's stability wasn't tested in HSE06.", "The remaining notes are on the crystal's structure and ground state.", "The gap in r²SCAN+rVV10 is typically 20 to 30% too narrow, by our tests."], "caution": "Some of these results are doubtful; see the notes after them.", "structure": {"cell": {"a": 12.807, "b": 5.036, "c": 5.041, "beta": 110.36}, "sites": [["Ge", "4c", 0.2499, 0, 0.246], ["As", "4c", 0.1217, 0.6594, 0.2969], ["P", "4c", 0.1329, 0.3314, 0.9783]], "relaxed_in": "r²SCAN+rVV10", "starting_structure": "a calculated one from the Alexandria database"}, "values": {"electronic_permittivity": 8.36, "refractive_index": 2.89, "principal_refractive_indices": [2.736, 2.947, 2.986], "birefringence": 0.25, "reflectance_below_the_gap": 0.236, "electronic_polarisability_Å3_per_formula_unit": 12.9, "electronic_permittivity_tensor": [[7.5, 0, -0.12], [0, 8.68, 0], [-0.12, 0, 8.91]], "born_charges_e": [{"site": "Ge", "mean": 1.31, "tensor": [[0.11, -0.22, -0.69], [0.1, 2.04, -0.42], [-0.72, 0.38, 1.8]]}, {"site": "As", "mean": -0.4, "tensor": [[0.27, -0.16, 0.2], [0.06, -0.78, 0.21], [0.48, 0.18, -0.69]]}, {"site": "P", "mean": -0.91, "tensor": [[-0.38, 0.21, 0.48], [-0.11, -1.26, 0.16], [0.24, 0.23, -1.1]]}]}, "ground_state": {"method": "r²SCAN+rVV10", "program": "dft", "energy_above_hull_meV_per_atom": 60, "magnetic_order": "none"}, "notes_on_the_results": {"notes": ["Those differ slightly, which adds to the error of any difference between the runs, and can by itself fail a check.", "The field's first k-mesh was too coarse, so HSE06's response is from a finer one.", "Light that passes straight through the layers has indices of 2.947 and 2.966, which differ by 0.020."]}, "run_times": {"this_property": ["HSE06 single point (6 atoms, 32 k-points): 13 s on 16 vCPUs (Intel Xeon).", "HSE06 DFPT permittivity and Born charges with their ground state (6 atoms, 32 k-points): 8.8 min on 16 vCPUs (Intel Xeon).", "r²SCAN DFPT permittivity and Born charges with their ground state (6 atoms, 32 k-points): 2.3 min on 4 vCPUs (Intel Xeon).", "r²SCAN DFPT permittivity and Born charges with their ground state (6 atoms, 120 k-points, 540-point k-mesh for the density and further k-points of its own for the field's response): 57 s on 16 vCPUs (Intel Xeon).", "HSE06 DFPT permittivity and Born charges with their ground state (6 atoms, 128 k-points, further k-points of its own for the field's response): 8.6 min on 32 vCPUs (Intel Xeon).", "Together these used 7.4 vCPU-hours."]}}